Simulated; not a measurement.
{"formula": "Sc2Ir3Ga", "space_group": "P6_3/mmc", "property": "orbital make-up of the electronic states", "method": {"name": "r²SCAN, with Löwdin's projections of the states", "program": "our DFT code", "known_error": "In our tests on 61 crystals, our DFT code and VASP agreed within 0.05 eV on a centre and 1 point on a share nine times in ten, but another choice of orbitals often changes a share by 10 to 60% of itself, and typically moves a centre by 0.1 eV, or by 0.3 for an early metal's d and 0.7 for a metal's p."}, "notes": ["Our DFT code projects the states on free atoms' orbitals, made orthogonal by Löwdin's method, and our own script averages over energy, so counts and shares are approximate.", "A shell's centre is the mean energy of the middle 80% of its filled states, over all its element's atoms, and its marks are the means around their 10% and 90% points. Its count includes its share of the bonds, so a formally empty shell has one too.", "Energies are from the Fermi level, and states are counted down to −12 eV, or −17 for Sc 3d, Ga 4s and Ga 4p. A shell may have gaps between its marks, so its centre is a mean and needn't be a level. Weight in a distant band can pull a mark far out, and the centre too.", "Densities of states are of both spins, and are converged to about 5%, except beside narrow peaks and in dips. Those at the Fermi level are averaged over about 0.1 eV, so beside a steep edge they take in its tail.", "The rest of the states lies in shells that aren't named, such as most elements' outer s, or in no orbital, as between the atoms. Most metals' empty p shells aren't projected on, so their neighbours' counts and shares take in part of that weight.", "The d shell of Sc is wide enough to take in part of the neighbours' states, so its weight in the filled states and at the Fermi level can be too high.", "These states are calculated without spin–orbit coupling, which would split Ir 5d."], "caution": "The crystal's structure or ground state is in some doubt; see the notes after the results.", "values": {"filled_shells": {"Sc 3d": {"electrons_per_atom": 1.8, "centre_eV": -2.3, "lower_mark_eV": -5.1, "upper_mark_eV": -0.4}, "Ir 5d": {"electrons_per_atom": 8.0, "centre_eV": -2.91, "lower_mark_eV": -5.1, "upper_mark_eV": -0.7}, "Ga 4s": {"electrons_per_atom": 1.2, "centre_eV": -7.65, "lower_mark_eV": -9.4, "upper_mark_eV": -2.3}, "Ga 4p": {"electrons_per_atom": 2.4, "centre_eV": -4.04, "lower_mark_eV": -6.5, "upper_mark_eV": -0.8}}, "states_at_the_fermi_level_per_eV_per_atom": 0.43, "mean_states_per_eV_per_atom_in_ranges_from_the_fermi_level": {"−1.5 to 0 eV": 0.84, "−0.3 to 0 eV": 0.57, "0 to 0.3 eV": 0.41, "0 to 1.5 eV": 0.59}, "shares_at_the_fermi_level_percent": {"Ir 5d": 54, "Sc 3d": 23, "Ga 4p": 10, "Ga 4s": 1, "the rest": 12}, "states_at_the_fermi_level_per_eV_per_atom_of_its_element": {"Sc 3d": 0.29, "Ir 5d": 0.47, "Ga 4s": 0.021, "Ga 4p": 0.26}}, "structure": {"cell": {"a": 5.406, "c": 7.76}, "sites": [["Sc", "4f", "1/3", "2/3", 0.0604], ["Ir", "6h", 0.8286, 0.6572, 0.25], ["Ga", "2a", 0, 0, 0]], "relaxed_in": "r²SCAN", "starting_structure": "a calculated one from the Open Quantum Materials Database"}, "ground_state": {"method": "r²SCAN", "program": "our DFT code", "energy_above_hull_meV_per_atom": 48, "magnetic_order": "none"}, "notes_on_the_results": {"notes": ["Within 1.5 eV of the Fermi level the density of states, per eV and atom and averaged over about 0.1 eV, is highest (1.22) at −0.45 eV. It stays above half of that from −1.38 to −0.18 eV. Within 1.5 eV of the Fermi level it is lowest (0.39) at +0.50 eV.", "The remaining notes are on the crystal's structure and ground state.", "Another structure of this formula, one built by analogy with a form of Sc₂Rh₃Ga, in space group P-3m1, lies 36 meV per atom below the crystal."]}, "run_times": {"this_property": ["Our DFT code, r²SCAN single point with density of states (12 atoms, 320 k-points, 1,764-point k-mesh for the density of states): 18 s on 16 vCPUs (Intel Xeon)."]}}